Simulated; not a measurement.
{"formula": "HoCrO4", "space_group": "I4_122", "property": "pair of antisites", "of": {"defect": "Cr and Ho on each other's sites", "charge": 0}, "method": {"name": "r²SCAN+U (U = 1 eV on Cr) supercell, relaxed in a fixed cell", "program": "our DFT code", "known_error": "It wasn't checked against measurement; in our tests larger cells changed it by up to 0.52 eV, and may change it by more where the two atoms aren't neighbours or leave their sites."}, "notes": ["Only the neutral defect was calculated, though in a crystal with a gap a charged one may cost less.", "The remaining notes are on the crystal's structure and ground state.", "Ho is calculated as trivalent, with its 4f electrons held in the core, so their moment and levels are left out. Its PAW file is pslibrary's, regenerated with an added f projector that was set by agreement with VASP.", "r²SCAN+U can choose the wrong magnetic order, or give one to a crystal that really has none.", "With a U, an order of the d orbitals can distort a crystal far more than it really does."], "structure": {"cell": {"a": 7.074, "c": 6.211}, "sites": [["Ho", "4a", 0, 0, 0], ["Cr", "4b", 0, 0, 0.5], ["O", "16g", 0.0049, 0.6835, 0.925]], "relaxed_in": "r²SCAN+U (U = 1 eV on Cr)", "starting_structure": "a measured one from the Crystallography Open Database"}, "values": {"energy_to_exchange_two_nearby_atoms_eV": null}, "ground_state": {"method": "r²SCAN+U", "program": "our DFT code", "energy_above_hull_meV_per_atom": 0, "magnetic_order_without_4f_moments": "ferromagnetic"}, "notes_on_the_results": {"notes": ["Its energy isn't settled. It changes how the orbitals are filled over 5.0 Å away, so the supercell has left the crystal's state. In a supercell of 72 atoms that repeats every 10.0 Å, the calculation gave 4.21 eV for the exchange of Cr–Ho (3.11 Å). A lone swap's energy in this crystal may be very different, so nothing here counts as a value. A learned potential (PET-OMat) gave DFT its first guess.", "The remaining notes are on the crystal's structure and ground state.", "The crystal's structure is within 0.1 Å of space group I4_1/amd.", "The crystal's relaxation began in space group I4_1/amd with 12 atoms in the primitive cell, and didn't keep that symmetry.", "In our tests on oxides of tetravalent or pentavalent Cr, so narrow a gap in r²SCAN with a U was typically a quarter of HSE06's. So it may be several times too narrow, though the only one that we could set against measurement was too wide."]}, "run_times": {"this_property": ["The learned potential PET-OMat, relaxations of a supercell with an antisite pair (72 atoms, 1 defect position): 2.1 min on 16 vCPUs (Intel Xeon).", "Our DFT code, r²SCAN+U relaxation in a fixed cell, 3 runs (72 atoms, 16 k-points, spin-polarised): from 5.0 min (12 steps) to 11 min (8 steps) on 16 vCPUs (AMD EPYC), summing to 24 min.", "Our DFT code, r²SCAN+U single point, 5 runs (72 atoms, spin-polarised): from 1.9 min (16 k-points) to 11 min (48 k-points) on 16 vCPUs (AMD EPYC), summing to 22 min.", "Our DFT code, r²SCAN+U single point, 2 runs (12 atoms, spin-polarised): 36 s (96 k-points) and 58 s (288 k-points) on 4 vCPUs (Intel Xeon).", "Together these used 13 vCPU-hours.", "Its runs, timed or not, include those on the perfect crystal."]}}